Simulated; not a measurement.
{"formula": "NiZr2S4", "space_group": "Cm", "property": "spin–orbit splittings at the band edges", "method": {"name": "r²SCAN with spin–orbit coupling", "program": "dft", "known_error": "In our tests on 11 semiconductors with no atom heavier than tellurium, r²SCAN's split-off energies were typically 5% under the measured ones (in Carrier and Wei, arXiv:cond-mat/0403409), while its gaps are usually too narrow, and its spin splittings have had only one test against measurement (Sakano et al., arXiv:1205.3005)."}, "notes": ["The bands, and so the gap, were made self-consistent with spin–orbit coupling, with no atom moved.", "Coordinates of k are in the reciprocal axes of the conventional cell."], "caution": "Some of these results are doubtful; see the notes after them.", "values": {"r²SCAN_gap_without_the_coupling_eV": 0.18, "r²SCAN_gap_with_the_coupling_eV": 0.18, "valence_top_at": "Γ", "conduction_bottom_at": "near k = (0.01, 0.03, 0)", "valence_spin_splitting_meV": 0, "valence_spin_splitting_coefficient_α_eV_Å": 0.11, "conduction_spin_splitting_meV": 7, "conduction_spin_splitting_coefficient_α_eV_Å": 0.1}, "structure": {"cell": {"a": 13.239, "b": 3.687, "c": 6.316, "beta": 118.49}, "sites": [["Ni", "2a", 0, 0, 0], ["Zr", "2a", 0.1767, 0, 0.8499], ["Zr", "2a", 0.6725, 0, 0.3342], ["S", "2a", 0.0494, 0, 0.3883], ["S", "2a", 0.3019, 0, 0.3035], ["S", "2a", 0.5443, 0, 0.8753], ["S", "2a", 0.8029, 0, 0.807]], "relaxed_in": "r²SCAN", "starting_structure": "a calculated one from the Materials Project"}, "ground_state": {"method": "r²SCAN", "program": "dft", "energy_above_hull_meV_per_atom": 0, "magnetic_order": "none"}, "notes_on_the_results": {"notes": ["r²SCAN's gap with the coupling, 0.18 eV, is well under HSE06's with spin–orbit coupling, 0.75, which can make the spin splittings many times too large.", "Without the coupling, neither edge is a threefold level that lies clear of the other bands, so no split-off energy is given.", "Spins at the valence edge: the band's two branches lie within 1 meV of each other. Near Γ they part by 2αk, with a linear coefficient α of 0.11 eV Å roughly across [1 0 0] and next to nothing along it. The spins circle round the point at right angles to k, in Rashba's pattern. Their component along any one axis makes up at most 58% of their squared length, with each direction of k weighted by its splitting squared. Rashba's pattern makes up 92% of the spins' squared length, with the same weights.", "Spins at the conduction edge: the band's two branches lie 6.6 meV apart. The edge lies 0.044 Å⁻¹ from Γ, where time reversal makes them meet, and 2.6 meV lower than the band there. Near Γ they part by 2αk, with a linear coefficient α of 0.10 eV Å across [1 0 −3] and next to nothing along it. The spins turn the opposite way to k as k goes round the point, in Dresselhaus's pattern. Their component along any one axis makes up at most 57% of their squared length, with each direction of k weighted by its splitting squared. Rashba's pattern makes up 11% of the spins' squared length, with the same weights.", "The remaining notes are on the crystal's structure and ground state.", "In r²SCAN, a gap as narrow as this crystal's is often half the real one, or less."]}, "run_times": {"this_property": ["r²SCAN+SOC single point with band energies (7 atoms, 120 k-points, with a search for the band edges over many further k-points): 25 s on 16 vCPUs (AMD EPYC)."]}}